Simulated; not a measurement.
{"formula": "Hf2Ta4Ga3C3", "space_group": "C2/c", "property": "electric field gradients and quadrupole couplings", "method": {"name": "r²SCAN", "program": "dft", "known_error": "In our tests on 74 crystals, 83 quadrupole couplings of various elements lay typically 10% from the measured ones, and within 25% four times in five, though small ones can be far off."}, "notes": ["The gradients are for atoms at rest. Vzz is the tensor's principal value of largest size. A coupling is the size of eQVzz/h, for the isotope's tabulated quadrupole moment Q (Stone, IAEA, INDC(NDS)-0833, 2021). A site's number counts its element's sites in the structure's order.", "Spin–orbit coupling is left out, which can move the gradients at and beside Hf and Ta. In our tests it moved some heavy elements' by next to nothing, and Bi's in Bi₂Se₃ by over half."], "caution": "Some of these results are doubtful; see the notes after them.", "structure": {"cell": {"a": 9.462, "b": 5.459, "c": 14.035, "beta": 103.05}, "sites": [["Hf", "8f", 0.0482, 0.0817, 0.9007], ["Ta", "8f", 0.1123, 0.4123, 0.0869], ["Ta", "8f", 0.223, 0.4184, 0.4131], ["Ga", "4e", 0, 0.5435, 0.25], ["Ga", "8f", 0.1869, 0.1025, 0.2511], ["C", "4c", 0.25, 0.25, 0], ["C", "8f", 0.0838, 0.2512, 0.5]], "relaxed_in": "r²SCAN", "starting_structure": "a calculated one from the Open Quantum Materials Database"}, "values": {"sites": {"Hf": {"Vzz_1e21_V_per_m2": 5.37, "asymmetry": 0.47, "isotope": "177Hf", "quadrupole_coupling_size_MHz": 438, "highest_NQR_line_MHz": 91.6}, "Ta1": {"Vzz_1e21_V_per_m2": 7.08, "asymmetry": 0.41, "isotope": "181Ta", "quadrupole_coupling_size_MHz": 543, "highest_NQR_line_MHz": 114}, "Ta2": {"Vzz_1e21_V_per_m2": 7.18, "asymmetry": 0.4, "isotope": "181Ta", "quadrupole_coupling_size_MHz": 550, "highest_NQR_line_MHz": 116}, "Ga1": {"Vzz_1e21_V_per_m2": -13.6, "asymmetry": 0.16, "Vzz_axis": "at 38° to its shortest bond (to Ta)", "isotope": "69Ga", "quadrupole_coupling_size_MHz": 56.3, "highest_NQR_line_MHz": 28.3}, "Ga2": {"Vzz_1e21_V_per_m2": -13.6, "asymmetry": 0.17, "Vzz_axis": "at 38° to its shortest bond (to Ta)", "isotope": "69Ga", "quadrupole_coupling_size_MHz": 56.4, "highest_NQR_line_MHz": 28.3}, "C1": {"Vzz_1e21_V_per_m2": 0.49, "asymmetry": 0.15}, "C2": {"Vzz_1e21_V_per_m2": 0.37, "asymmetry": 0.62}}}, "ground_state": {"method": "r²SCAN", "program": "dft", "energy_above_hull_meV_per_atom": 0, "magnetic_order": "none"}, "notes_on_the_results": {"notes": ["By Löwdin's projections, Ga1's p orbital along the axis of Vzz holds 1.03 electrons, and the two across it 0.67 each on average; Ga2's p orbital along the axis of Vzz holds 1.03 electrons, and the two across it 0.67 each on average. These counts move charge from anions to cations, so they compare only between sites with like neighbours, and to about 0.03 electron. In our tests such counts followed large changes of a gradient, but not always those of about 10%.", "At Hf, Ta1, Ta2, C1 and C2, a coarser mesh of k-points may change the gradient by up to a quarter, or by 0.04 × 10²¹ V/m² where it is small."]}, "run_times": {"this_property": ["r²SCAN single point with electric field gradients, 2 runs (24 atoms): 25 s (243 k-points) and 45 s (576 k-points) on 16 vCPUs (AMD EPYC).", "r²SCAN single point (24 atoms, 243 k-points): 33 s on 16 vCPUs (AMD EPYC).", "Together these used 27 vCPU-minutes."]}}